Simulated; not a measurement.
{"formula": "Ba3Pb2PaO9", "space_group": "P-3m1", "property": "electric field gradients and quadrupole couplings", "method": {"name": "r²SCAN", "program": "dft", "known_error": "In our tests on 74 crystals, 83 quadrupole couplings of various elements lay typically 10% from the measured ones, and within 25% four times in five, though small ones can be far off."}, "notes": ["The gradients are for atoms at rest. Vzz is the tensor's principal value of largest size. A coupling is the size of eQVzz/h, for the isotope's tabulated quadrupole moment Q (Stone, IAEA, INDC(NDS)-0833, 2021). A site's number counts its element's sites in the structure's order.", "Spin–orbit coupling is left out, which can move the gradients at and beside Pb and Pa. In our tests it moved some heavy elements' by next to nothing, and Bi's in Bi₂Se₃ by over half.", "We haven't compared a gradient at Pb with measurement, so the known error doesn't cover it.", "The remaining notes are on the crystal's structure and ground state.", "Few compounds of Pa have been made, so a missing competing phase is likelier than usual."], "caution": "Some of these results are doubtful; see the notes after them.", "structure": {"cell": {"a": 6.199, "c": 7.615}, "sites": [["Ba", "1a", 0, 0, 0], ["Ba", "2d", "1/3", "2/3", 0.3109], ["Pb", "2d", "1/3", "2/3", 0.8338], ["Pa", "1b", 0, 0, 0.5], ["O", "3e", 0.5, 0, 0], ["O", "6i", 0.1644, 0.8356, 0.6621]], "relaxed_in": "r²SCAN", "starting_structure": "a calculated one from the Alexandria database"}, "values": {"sites": {"Ba1": {"Vzz_1e21_V_per_m2": 3.33, "asymmetry": 0.0, "isotope": "137Ba", "quadrupole_coupling_size_MHz": 19.0, "highest_NQR_line_MHz": 9.51}, "Ba2": {"Vzz_1e21_V_per_m2": -1.65, "asymmetry": 0.0, "isotope": "137Ba", "quadrupole_coupling_size_MHz": 9.42, "highest_NQR_line_MHz": 4.71}, "Pb": {"Vzz_1e21_V_per_m2": -0.84, "asymmetry": 0.0}, "Pa": {"Vzz_1e21_V_per_m2": null}, "O1": {"Vzz_1e21_V_per_m2": 11.3, "asymmetry": 0.01, "Vzz_axis": "towards a neighbouring Pb", "isotope": "17O", "quadrupole_coupling_size_MHz": 6.98, "highest_NQR_line_MHz": 2.09}, "O2": {"Vzz_1e21_V_per_m2": 3.5, "asymmetry": 0.01, "Vzz_axis": "along its bonds to Pa and Pb", "isotope": "17O", "quadrupole_coupling_size_MHz": 2.17, "highest_NQR_line_MHz": 0.65}}}, "ground_state": {"method": "r²SCAN", "program": "dft", "energy_above_hull_meV_per_atom": 37, "magnetic_order": "none"}, "notes_on_the_results": {"notes": ["In 10²¹ V/m², Vzz comes out as −0.46 (asymmetry 0.00) at Pa. That isn't given as a value, since the f shell may be partly filled, and this calculation can't be relied on for which of its orbitals are filled.", "By Löwdin's projections, O1's p orbital along the axis of Vzz holds 1.46 electrons, and the two across it 1.77 each on average; O2's p orbital along the axis of Vzz holds 1.53 electrons, and the two across it 1.68 each on average. These counts move charge from anions to cations, so they compare only between sites with like neighbours, and to about 0.03 electron. In our tests such counts followed large changes of a gradient, but not always those of about 10%.", "At Ba1, Ba2 and Pb, a coarser mesh of k-points may change the gradient by up to a quarter, or by 0.04 × 10²¹ V/m² where it is small.", "The remaining notes are on the crystal's structure and ground state.", "The ground state's Fermi level lies about 1.3 eV above a gap of about 1.0 eV, with 1 electron between them for every 15 atoms."]}, "run_times": {"this_property": ["r²SCAN single point with electric field gradients, 2 runs (15 atoms): 10 s (448 k-points) and 12 s (972 k-points) on 16 vCPUs.", "r²SCAN single point (15 atoms, 448 k-points): 16 s on 16 vCPUs (Intel Xeon).", "Together these used 10 vCPU-minutes."]}}